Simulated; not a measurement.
{"formula": "K2Sn(NH2)6", "space_group": "R-3", "property": "point defect", "of": {"defect": "Sb on Sn's site"}, "method": {"name": "HSE06 supercell at one k-point, with the atoms held where r²SCAN left them after a search in PBEsol, and corrected for its size", "program": "VASP 6.6.1, with our DFT code for the band gap and the permittivities, and pydefect 0.10.1 for the correction"}, "notes": ["Charges from +1 to −1 were calculated, in a supercell of 84 atoms whose images lie 9.9 Å apart. There, at one mean-value k-point, away from Γ, VASP relaxed twelve defect structures with PBEsol, and then, with r²SCAN, the best at each charge that the defect held. A relaxation stops, often at its first step in the second functional, once it is predicted to gain under 4 meV more in the first or 8 meV in the second, and that gain is counted. One that runs out of steps may have up to 50 meV left. The size correction (after Kumagai and Oba) uses a static permittivity of 4.7 to 5.3 by axis.", "VASP then ran HSE06 on three of the defect's structures and on the perfect cell, with the atoms held. Those are the states that were stable in r²SCAN or might become so, and the hybrid hasn't tested any other charge. The valence-band top is the perfect cell's highest level, moved by r²SCAN's step from its k-point to the true top, and the gap of 3.8 eV is HSE06's by our DFT code. These values leave out spin–orbit coupling, which hardly changes the ground state's gap.", "Only the nearest neighbours are listed, so longer bonds may be left out.", "The remaining notes are on the crystal's structure and ground state.", "The gap in r²SCAN is typically 20 to 30% too narrow, by our tests."], "caution": "Some of these results are doubtful; see the notes after them.", "values": {"host_band_gap_eV": 3.84, "stable_charges": null, "transition_levels": [{"charges": "+1/-1", "above_valence_band_eV": null, "below_conduction_band_eV": null}]}, "structure": {"cell": {"a": 6.317, "c": 20.026}, "sites": [["K", "6c", 0, 0, 0.178], ["Sn", "3a", 0, 0, 0], ["N", "18f", 0.003, 0.2795, 0.0657], ["H", "18f", 0.0421, 0.7636, 0.2957], ["H", "18f", 0.0692, 0.5534, 0.2584]], "relaxed_in": "r²SCAN", "starting_structure": "a calculated one from the Materials Project"}, "ground_state": {"method": "r²SCAN", "program": "our DFT code", "energy_above_hull_meV_per_atom": 0, "magnetic_order": "none"}, "notes_on_the_results": {"notes": ["As the Fermi level rises through the gap, the defect's charge seems to go from +1 to −1. (+1/−1) isn't settled: at a charge of 0, the study in r²SCAN, with self-interaction taken out, traps its electron, and the hybrid binds it less than that study does, and by under 0.6 eV if at all, on a structure from that study. Whatever that state's energy, the charges +1 and −1 cross 3.34 eV above the valence-band top and 0.50 eV below the conduction-band bottom, so the donor level is at least that deep. The charge of −1 may not be stable at all, since the state at a charge of 0 may lie lower.", "Counting from the valence-band top, the study from r²SCAN's energies, in the same gap, has (+1/0) at 2.74 eV; (0/−1) unsettled at 3.68 eV. That study's energy at a charge of 0 isn't plain r²SCAN's, whose self-interaction tends to spread a carrier. The trapped electron's energy is taken from its orbital, as calculated in the same structure without that carrier. Not all of that study's levels are settled.", "At a charge of +1, it has 6 N at 2.11 Å and 12 H at 2.60 to 2.63 Å, where Sn had 6 N at 2.19 Å and 12 H at 2.67 Å. At a charge of −1, it has 5 N at 2.14 to 2.34 Å and 10 H at 2.60 to 2.82 Å, where Sn had 6 N at 2.19 Å and 12 H at 2.67 Å (of which 1 N is now 4.00 Å away and 2 H are now 3.05 to 4.40 Å away), and lies 0.3 Å off the site, and one N atom has moved 2.1 Å away from the defect's site.", "With self-interaction taken out, the study in r²SCAN traps an electron 1.09 eV from the conduction-band bottom, at a charge of 0. Methods can differ by half an eV or more on such a carrier, even on one structure.", "These further numbers aren't settled. A state at a charge of 0 isn't counted, since a carrier is bound less than in r²SCAN with its self-interaction taken out. If it is counted, then by HSE06's own states, at +1, 0 and −1, the metastable (+1/0) lies 0.11 eV below the conduction-band bottom.", "HSE06 often makes so wide a gap too narrow, by a few tenths of an eV or, in the widest, by over 2 eV, so levels may lie further from one edge or both than is given, and one just inside the true gap may be missed."], "on_the_method": {"known_error": "Twenty donors' levels were 0.13 eV from measured ones on average, but the eight deeper than 0.1 eV were 0.3 off and the worst 1.2."}}, "run_times": {"this_property": ["Our DFT code, r²SCAN single point (21 atoms, 50 k-points): 6 s on 4 vCPUs (AMD EPYC).", "Our DFT code, HSE06 single point (21 atoms, 50 k-points): 31 s on 16 vCPUs (AMD EPYC).", "Our DFT code, r²SCAN single point with band energies (21 atoms, 98 k-points, bands at 4 k-points): 9 s on 4 vCPUs (AMD EPYC).", "Our DFT code, r²SCAN DFPT Γ-point phonons, permittivity and Born charges with their ground state (21 atoms, 81 k-points, further k-points of its own for the field's response): 32 s on 16 vCPUs (AMD EPYC).", "pydefect, finite-size charge corrections, 21 runs: 2 to 4 s each on 4 vCPUs (AMD EPYC), summing to 58 s.", "Its runs, timed or not, include those on the perfect crystal, and the semilocal search for the defect's structures."]}}